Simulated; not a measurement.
{"formula": "ZrS3", "space_group": "P2_1/m", "property": "electronic permittivity and Born charges", "method": {"name": "HSE06 perturbation theory, with the ions held, on the structure from r²SCAN+rVV10", "program": "dft", "known_error": "In our tests of HSE06 on 19 crystals without moments, the electronic permittivity was typically 2% from the measured one, and at worst 35% too low."}, "notes": ["The indices and the reflectance, at normal incidence, hold well below the gap and above the vibrations, and the polarisability is by Clausius and Mossotti's relation. A single permittivity is a mean over directions, and the single index and the reflectance follow from the mean electronic permittivity. The principal indices are listed lowest first, and the birefringence is their spread.", "Tensors have x along a and y in the plane of a and b, and a Born tensor is that of the atom at its site's listed position, with a row for each direction of the field. An element's sites are numbered in the structure's order.", "The structure's stability wasn't tested in HSE06.", "The remaining notes are on the crystal's structure and ground state.", "The gap in r²SCAN+rVV10 is typically 20 to 30% too narrow, by our tests."], "caution": "Some of these results are doubtful; see the notes after them.", "values": {"electronic_permittivity": 6.53, "refractive_index": 2.56, "principal_refractive_indices": [2.268, 2.607, 2.768], "birefringence": 0.501, "reflectance_below_the_gap": 0.191, "electronic_polarisability_Å3_per_formula_unit": 13.0, "electronic_permittivity_tensor": [[6.8, 0, 0.02], [0, 7.66, 0], [0.02, 0, 5.14]], "born_charges_e": [{"site": "Zr", "mean": 3.57, "tensor": [[2.88, 0, 0.03], [0, 5.61, 0], [0.03, 0, 2.21]]}, {"site": "S1", "mean": -0.85, "tensor": [[-0.38, 0, -0.11], [0, -1.64, 0], [-0.6, 0, -0.54]]}, {"site": "S2", "mean": -0.8, "tensor": [[-0.22, 0, 0.1], [0, -1.65, 0], [0.58, 0, -0.53]]}, {"site": "S3", "mean": -1.91, "tensor": [[-2.28, 0, -0.02], [0, -2.32, 0], [-0.01, 0, -1.14]]}]}, "structure": {"cell": {"a": 5.147, "b": 3.637, "c": 9.014, "beta": 97.38}, "sites": [["Zr", "2e", 0.2153, 0.25, 0.3453], ["S", "2e", 0.0274, 0.25, 0.8284], ["S", "2e", 0.626, 0.25, 0.8316], ["S", "2e", 0.7375, 0.25, 0.4456]], "relaxed_in": "r²SCAN+rVV10", "starting_structure": "a calculated one from the Materials Project"}, "ground_state": {"method": "r²SCAN+rVV10", "program": "dft", "energy_above_hull_meV_per_atom": 0, "magnetic_order": "none"}, "notes_on_the_results": {"notes": ["Light that passes straight through the layers has indices of 2.607 and 2.768, which differ by 0.162.", "Where the gap without exact exchange is narrow or closed, as it is here, HSE06's electronic permittivity can be far off."]}, "run_times": {"this_property": ["HSE06 single point (8 atoms, 32 k-points): 15 s on 16 vCPUs (AMD EPYC).", "HSE06 DFPT permittivity and Born charges with their ground state, 2 runs (8 atoms): 5.8 min (32 k-points) and 26 min (120 k-points) on 16 vCPUs (AMD EPYC).", "Together these used 8.5 vCPU-hours."]}}